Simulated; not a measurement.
{"material": "amorphous SiO₂/largely crystalline HfO₂ with an oxide layer of 75% Ba and 25% Nb", "family": "dipole layers between amorphous silica and largely crystalline hafnia", "design": {"dopant": "Nb", "codopant": "Ba", "share": 75}, "added_cations_1e14_per_cm2": {"Ba": 5.44, "Nb": 1.81}, "method": "Learned potentials made this structure. NEP89 quenched the two films, and PET-MAD relaxed them, and then, with every mass set to 25 u, melted the middle of the stack at 5000 K, held it at 3200 K for 4.5 ps, cooled it to 1400 K in 9 ps and then to 100 K, and relaxed it. r²SCAN at 500 eV (PAW, Γ point, dipole correction) then relaxed it for up to 12 steps, towards 0.12 eV/Å. Atoms tagged 0 stayed where the potentials put them, and those tagged 2 moved as one body. The undoped stacks' and crystalline oxides' values were calculated beforehand in the DFT code, with the same PAW files. A threshold shift is the vacuum step of a blank, which is the same stack with a layer of HfO₂, less this stack's.", "check_against_measurements": "This method missed its check: for six elements, differences between mean shifts were 0.32 V off, where 0.25 was allowed and predicting no change gives 0.44. That supports a large change's direction, and not its size. The other quantities are unchecked. No measured shift was compared for Ba. No measured shift was compared for Nb.", "limits": "There is no silicon channel, gate metal or fixed charge, and the layer was put at the interface by hand. The potentials have no explicit long-range electrostatics. PET-MAD's energies favour large dipoles more than r²SCAN's do, so it probably exaggerates differences between layers. The slab's free faces can set its gap. The melt's height is fixed by an assumed volume for each oxide, which the added thickness mostly repeats.", "note": "This is one small glass. Its step scatters from glass to glass by 0.6 to 1.2 V, depending on the layer, so only the mean of many is a prediction. A state's shares are as the DFT code divides it among the atoms, and another division would give other shares.", "zero_of_the_shifts": "The blank only adds HfO₂ to HfO₂, which should shift nothing, yet its vacuum step lies 0.26 ± 0.05 V from that of the stack with no layer, for an unknown cause. So the zero of these shifts is unsure by about that much, and those from the blank were mostly more negative than the measured ones.", "threshold_shift_of_all_cells_V": {"mean": -1.18, "standard_error": 0.075, "cells": 127, "mean_from_the_stack_with_no_layer": -0.92}, "r2SCAN": {"vacuum_step_hafnia_less_silica_eV": 0.234, "slab_gap_eV": 2.858, "highest_filled_state_shares": {"O": 0.95, "Si": 0.0, "Hf": 0.04, "Nb": 0.0, "Ba": 0.0}, "lowest_empty_state_shares": {"O": 0.32, "Si": 0.02, "Hf": 0.0, "Nb": 0.65, "Ba": 0.01}, "threshold_shift_V": -1.852, "largest_force_left_eV_per_angstrom": 0.116, "dopants": {"Ba": {"effective_coordination_number": 5.38, "oxygen_bond_angstrom": 2.688, "share_of_its_oxygens_on_Si": 0.52, "share_of_its_oxygens_on_Hf": 0.4}, "Nb": {"effective_coordination_number": 4.3, "oxygen_bond_angstrom": 1.899, "share_of_its_oxygens_on_Si": 0.7, "share_of_its_oxygens_on_Hf": 0.0}}, "Si_O_Si_bridges": 41, "oxygens_on_one_Si": 14, "O_O_bonds": 0}, "structure_from_the_learned_potentials": {"cell_angstrom": [10.5, 10.5, 30.0], "elements": "O O O O O O Si Si O Si Si O Si Si O O O Si O O O O O Si O Si O O O O O O Si O O Si Si Si O Si O O O O Si O O O Si O O Si Si Si O Si O O O Si O Si O O O Si O O O Si O O O Hf O Hf O O Hf O O O O O Hf Hf O O O O O O Hf O Hf O O O O Hf O O O O O O Hf Hf Hf Hf O O Hf O O O Hf Hf O O O Hf O O O Hf Hf Hf O Hf O O O Hf Hf O O Hf O O O O O Hf Nb Ba O Ba O O O O Ba O Nb O O O O Ba O Ba Ba", "tags": "0100101101011100000011111000011001011101100101010000111000100011111111112112211222121222121121121111222111121211222221222121222221211211121121111111111111111111111", "positions_angstrom": [[6.141, 8.973, 7.637], [0.064, 3.399, 12.241], [9.391, 1.949, 9.396], [10.166, 5.298, 6.59], [1.09, 7.747, 10.202], [6.963, 2.756, 8.749], [8.341, 3.22, 9.52], [3.115, 7.672, 13.773], [1.742, 6.793, 5.818], [4.45, 10.313, 10.722], [8.683, 5.002, 7.197], [8.893, 0.265, 11.476], [8.996, 3.528, 12.491], [10.425, 8.542, 16.197], [5.403, 3.307, 6.791], [3.148, 7.397, 7.995], [1.824, 9.548, 8.32], [3.17, 6.574, 6.591], [3.683, 3.306, 8.769], [4.172, 9.455, 9.386], [5.696, 9.772, 11.573], [8.565, 2.193, 13.291], [2.097, 7.274, 12.538], [3.818, 2.849, 10.312], [3.554, 6.42, 10.439], [0.199, 6.823, 6.341], [8.494, 9.266, 6.913], [4.538, 7.1, 5.862], [6.724, 8.22, 5.341], [4.552, 1.418, 10.402], [2.343, 4.217, 13.387], [7.877, 6.436, 6.975], [0.592, 8.653, 8.907], [2.384, 2.868, 11.052], [10.077, 9.801, 9.39], [9.027, 0.415, 9.864], [2.067, 6.692, 11.008], [5.978, 6.741, 12.716], [7.638, 0.006, 9.151], [7.366, 4.855, 14.633], [8.811, 8.438, 16.167], [3.407, 5.007, 6.842], [8.854, 4.558, 8.77], [1.287, 5.288, 11.112], [5.357, 8.448, 6.28], [6.853, 3.505, 15.298], [4.016, 9.436, 6.622], [4.661, 0.484, 13.647], [8.147, 7.855, 6.131], [7.968, 3.675, 6.511], [6.979, 1.038, 6.803], [7.304, 10.127, 7.624], [3.149, 0.068, 13.192], [4.915, 5.532, 10.266], [2.148, 1.274, 13.533], [4.506, 4.257, 7.758], [0.11, 7.644, 7.743], [5.345, 5.358, 8.671], [7.756, 5.947, 15.762], [3.329, 9.028, 8.07], [9.567, 7.525, 5.363], [6.842, 2.643, 7.139], [8.162, 3.586, 11.091], [0.095, 2.416, 15.635], [3.094, 10.148, 11.635], [8.919, 0.643, 13.062], [4.724, 4.06, 10.955], [4.627, 7.65, 13.02], [6.044, 6.256, 11.175], [1.596, 3.93, 12.025], [2.75, 9.246, 14.079], [10.227, 0.061, 13.752], [10.262, 3.616, 24.657], [6.743, 9.324, 19.398], [9.953, 5.042, 17.456], [10.26, 10.307, 23.131], [5.01, 9.188, 22.844], [6.838, 5.287, 21.058], [4.856, 6.846, 20.442], [5.01, 6.466, 22.645], [5.011, 3.937, 22.835], [6.758, 3.617, 24.654], [1.496, 2.818, 18.794], [8.51, 9.192, 22.839], [4.982, 1.406, 20.473], [6.76, 5.055, 23.125], [10.262, 6.423, 24.597], [10.258, 1.173, 24.608], [10.099, 5.257, 20.826], [1.509, 9.187, 22.84], [8.585, 4.763, 13.487], [1.618, 5.355, 19.005], [1.509, 7.714, 24.228], [3.31, 0.154, 20.99], [3.321, 4.024, 18.949], [8.511, 3.942, 22.843], [8.504, 0.159, 18.925], [0.243, 7.906, 17.702], [10.308, 2.502, 20.669], [8.834, 6.656, 17.343], [5.018, 1.216, 22.648], [8.51, 6.469, 22.642], [3.257, 8.863, 24.659], [6.78, 2.554, 20.852], [3.086, 7.8, 20.114], [2.681, 1.211, 16.137], [6.688, 4.033, 19.48], [1.51, 2.468, 24.233], [8.392, 6.716, 20.567], [5.009, 7.716, 24.231], [8.465, 3.022, 18.912], [0.498, 7.592, 15.045], [10.262, 5.053, 23.125], [3.261, 6.42, 24.601], [1.514, 6.464, 22.643], [10.258, 8.864, 24.656], [3.26, 10.301, 23.13], [10.154, 9.374, 19.308], [6.759, 6.423, 24.6], [6.76, 8.865, 24.657], [8.511, 1.222, 22.648], [1.62, 1.383, 20.461], [1.512, 3.935, 22.839], [10.359, 7.781, 20.525], [3.261, 3.614, 24.656], [3.261, 5.053, 23.126], [8.509, 7.719, 24.227], [5.012, 2.469, 24.23], [3.263, 1.172, 24.6], [8.541, 1.502, 20.547], [1.506, 1.215, 22.65], [6.805, 0.037, 21.025], [5.355, 8.029, 18.698], [6.76, 10.307, 23.132], [10.428, 4.008, 19.191], [10.117, 10.492, 21.021], [3.281, 5.361, 21.013], [8.51, 2.469, 24.234], [5.39, 0.233, 18.859], [6.698, 7.856, 20.861], [6.764, 1.174, 24.608], [8.406, 8.097, 18.912], [1.286, 10.477, 19.03], [1.599, 6.601, 20.548], [1.136, 1.01, 15.216], [8.239, 1.633, 16.571], [6.069, 5.502, 13.778], [3.328, 9.611, 17.817], [5.013, 5.383, 19.08], [3.284, 2.596, 20.516], [5.158, 2.875, 18.879], [7.656, 10.449, 13.846], [5.16, 6.42, 16.644], [3.212, 6.799, 15.072], [6.047, 9.504, 13.585], [7.131, 7.834, 13.003], [5.603, 8.957, 15.211], [3.501, 4.286, 16.981], [7.819, 5.705, 18.816], [9.781, 7.908, 12.943], [0.459, 10.069, 16.318], [4.245, 2.976, 14.784], [1.363, 5.059, 15.73]]}, "structure_after_r2SCAN": {"cell_angstrom": [10.5, 10.5, 30.0], "elements": "O O O O O O Si Si O Si Si O Si Si O O O Si O O O O O Si O Si O O O O O O Si O O Si Si Si O Si O O O O Si O O O Si O O Si Si Si O Si O O O Si O Si O O O Si O O O Si O O O Hf O Hf O O Hf O O O O O Hf Hf O O O O O O Hf O Hf O O O O Hf O O O O O O Hf Hf Hf Hf O O Hf O O O Hf Hf O O O Hf O O O Hf Hf Hf O Hf O O O Hf Hf O O Hf O O O O O Hf Nb Ba O Ba O O O O Ba O Nb O O O O Ba O Ba Ba", "tags": "0100101101011100000011111000011001011101100101010000111000100011111111112112211222121222121121121111222111121211222221222121222221211211121121111111111111111111111", "positions_angstrom": [[6.141, 8.973, 7.637], [-0.002, 3.412, 12.217], [9.391, 1.949, 9.396], [10.166, 5.298, 6.59], [1.062, 7.737, 10.181], [6.963, 2.756, 8.749], [8.339, 3.217, 9.518], [3.012, 7.712, 13.739], [1.742, 6.793, 5.818], [4.424, 10.328, 10.723], [8.683, 5.002, 7.197], [8.811, 0.272, 11.45], [8.932, 3.551, 12.478], [10.236, 8.605, 16.07], [5.403, 3.307, 6.791], [3.148, 7.397, 7.995], [1.824, 9.548, 8.32], [3.17, 6.574, 6.591], [3.683, 3.306, 8.769], [4.172, 9.455, 9.386], [5.677, 9.797, 11.558], [8.49, 2.215, 13.258], [2.018, 7.264, 12.506], [3.792, 2.86, 10.318], [3.486, 6.387, 10.406], [0.199, 6.823, 6.341], [8.494, 9.266, 6.913], [4.538, 7.1, 5.862], [6.724, 8.22, 5.341], [4.526, 1.432, 10.396], [2.275, 4.252, 13.353], [7.877, 6.436, 6.975], [0.592, 8.653, 8.907], [2.344, 2.881, 11.026], [10.077, 9.801, 9.39], [9.024, 0.417, 9.86], [2.009, 6.666, 10.993], [5.871, 6.798, 12.669], [7.638, 0.006, 9.151], [7.21, 4.878, 14.536], [8.639, 8.418, 15.928], [3.407, 5.007, 6.842], [8.854, 4.558, 8.77], [1.216, 5.272, 11.066], [5.357, 8.448, 6.28], [6.72, 3.514, 15.184], [4.016, 9.436, 6.622], [4.59, 0.492, 13.613], [8.147, 7.855, 6.131], [7.968, 3.675, 6.511], [6.979, 1.038, 6.803], [7.304, 10.127, 7.624], [3.076, 0.103, 13.154], [4.872, 5.539, 10.254], [2.088, 1.316, 13.485], [4.506, 4.257, 7.758], [0.11, 7.644, 7.743], [5.345, 5.358, 8.671], [7.539, 5.985, 15.65], [3.329, 9.028, 8.07], [9.567, 7.525, 5.363], [6.842, 2.643, 7.139], [8.115, 3.604, 11.069], [0.007, 2.499, 15.486], [3.047, 10.173, 11.596], [8.851, 0.668, 13.029], [4.704, 4.071, 10.951], [4.528, 7.701, 12.99], [5.972, 6.337, 11.119], [1.535, 3.931, 12.0], [2.643, 9.286, 14.02], [10.195, 0.091, 13.637], [9.957, 3.697, 24.505], [6.452, 9.406, 19.247], [9.688, 5.084, 17.305], [9.956, 10.387, 22.98], [4.706, 9.269, 22.692], [6.542, 5.378, 20.902], [4.576, 6.918, 20.319], [4.705, 6.547, 22.493], [4.706, 4.017, 22.683], [6.454, 3.698, 24.502], [1.212, 2.893, 18.667], [8.206, 9.272, 22.687], [4.692, 1.473, 20.326], [6.456, 5.136, 22.973], [9.958, 6.503, 24.445], [9.954, 1.254, 24.457], [9.809, 5.34, 20.683], [1.205, 9.267, 22.688], [8.485, 4.792, 13.444], [1.324, 5.434, 18.858], [1.205, 7.795, 24.077], [3.013, 0.228, 20.821], [3.038, 4.107, 18.867], [8.207, 4.022, 22.691], [8.209, 0.246, 18.765], [0.005, 7.97, 17.576], [10.016, 2.58, 20.537], [8.614, 6.713, 17.216], [4.713, 1.296, 22.496], [8.206, 6.549, 22.49], [2.953, 8.943, 24.507], [6.488, 2.644, 20.718], [2.795, 7.867, 19.98], [2.523, 1.185, 16.101], [6.406, 4.099, 19.342], [1.206, 2.548, 24.082], [8.09, 6.804, 20.424], [4.705, 7.796, 24.08], [8.192, 3.102, 18.783], [0.434, 7.717, 14.935], [9.958, 5.134, 22.974], [2.956, 6.5, 24.449], [1.21, 6.544, 22.491], [9.954, 8.944, 24.504], [2.956, 10.381, 22.979], [9.855, 9.463, 19.168], [6.455, 6.504, 24.448], [6.456, 8.945, 24.506], [8.207, 1.302, 22.496], [1.331, 1.46, 20.319], [1.208, 4.015, 22.687], [10.06, 7.857, 20.368], [2.957, 3.694, 24.504], [2.957, 5.133, 22.974], [8.205, 7.799, 24.075], [4.707, 2.55, 24.078], [2.958, 1.252, 24.448], [8.244, 1.585, 20.409], [1.202, 1.295, 22.499], [6.51, 0.125, 20.865], [5.078, 8.078, 18.58], [6.456, 10.387, 22.981], [10.153, 4.083, 19.077], [9.798, 10.564, 20.866], [2.979, 5.43, 20.854], [8.206, 2.549, 24.082], [5.084, 0.289, 18.715], [6.423, 7.953, 20.721], [6.46, 1.255, 24.456], [8.122, 8.18, 18.738], [0.975, 10.564, 18.889], [1.298, 6.683, 20.409], [1.0, 1.047, 15.136], [8.162, 1.723, 16.47], [5.932, 5.506, 13.657], [3.027, 9.581, 17.778], [4.73, 5.448, 18.969], [2.999, 2.674, 20.39], [4.873, 2.944, 18.746], [7.611, 10.48, 13.843], [5.007, 6.457, 16.586], [3.087, 6.851, 15.04], [5.991, 9.54, 13.589], [7.035, 7.861, 12.987], [5.519, 8.997, 15.201], [3.263, 4.36, 16.89], [7.528, 5.784, 18.654], [9.688, 7.951, 12.87], [0.16, 10.17, 16.225], [4.101, 2.976, 14.841], [1.19, 5.142, 15.671]]}, "run_times": ["melt and quench of 2 cells with the learned potential PET-MAD, 64 runs (163 atoms): 2,901 to 10,385 s each on 4 vCPUs (AMD EPYC, Intel Xeon).", "r²SCAN relaxation, 127 runs (163 atoms): 127 to 1,508 s each on 16 vCPUs (AMD EPYC, Intel Xeon).", "HSE06 single point, 4 runs (163 atoms): 476 to 915 s each on 16 vCPUs (AMD EPYC, Intel Xeon)."]}